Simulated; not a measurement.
{"formula": "EuNi2P2", "space_group": "I4/mmm", "property": "altermagnetism and spin splitting", "method": {"name": "r²SCAN", "program": "dft", "known_error": "Its classing of a given order agreed with a second analysis for all 137 antiferromagnets in our tests, so it is as sure as the calculated order and structure."}, "notes": ["The remaining notes are on the crystal's structure and ground state.", "r²SCAN puts Eu's filled 4f levels too high, which narrows the gap of a compound of divalent Eu or closes it, and its volume can be 5% too small.", "r²SCAN can choose the wrong magnetic order in a metal."], "values": {"is_altermagnet": false, "largest_spin_moment_within_a_sphere_μB": 6.63}, "structure": {"cell": {"a": 3.928, "c": 9.483}, "sites": [["Eu", "2a", 0, 0, 0], ["Ni", "4d", 0, 0.5, 0.25], ["P", "4e", 0, 0, 0.3717]], "relaxed_in": "r²SCAN", "starting_structure": "a measured one from the Crystallography Open Database"}, "ground_state": {"method": "r²SCAN", "program": "dft", "energy_above_hull_meV_per_atom": 0, "magnetic_order": "antiferromagnetic"}, "notes_on_the_results": {"notes": ["In the calculated order, spins are parallel out to 3.93 Å, and opposed in all of the Eu–Eu pairs at 5.49 Å and in none at 5.55 Å. The real crystal's pattern can be another.", "It isn't an altermagnet, since a translation takes one spin's atoms to the other's, which makes the two spins' bands the same at every k-point. None of the orders that were searched is one."]}}